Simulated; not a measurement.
{"subject": "Segregation of Co to the coincidence interface of Cu(111) with two sheets of graphene", "series": ["Guests at the coincidence interface of Cu(111) with two sheets of graphene, in which the guest changes", "Co at the interfaces of Cu (fcc), in which the other material or the faces that meet changes"], "method": "Plane-wave PAW r²SCAN+rVV10, at a cutoff of 510 eV, with no spin–orbit coupling, zero-point energy or entropy. The periodic cell has 136 sites and one guest for every 0.66 nm² of the interface, 8.7 Å from its images. Its size is fixed, and its second interface, whose atoms are held, is 15.5 Å away across the Cu. The learned potential PET-OMAT proposed forms at the interface from 23 starts. r²SCAN+rVV10 relaxed 7 of those forms, mostly the likeliest to be lowest. The perfect crystal, in a cell of 108 sites, was searched likewise. The starts had the guest both on sites and in holes, and an atom that it replaces goes to the perfect crystal. A guest beside a vacancy wasn't tried, and a large one may lie lower there. Nor was it tried on the sites of the C or inside that, where it may lie lower. Relaxations ran to 0.015 eV/Å, looser than the program's default, on 6 k-points with a Gaussian smearing of 0.25 eV. Each energy is a single point on 36 k-points, at a smearing of 0.15 eV, with a search for lower electronic states, extrapolated to no smearing. In those the program solves a few k-points and interpolates to the rest, which isn't its default, and the search's trials take a coarser mesh. The other cells' meshes are about as dense. The other methods are such single points on r²SCAN+rVV10's lowest structures, scaled to their own volume of Cu: rev-vdW-DF2 (390 eV, lengths × 1.0138) and RPBE+D4 (390 eV, lengths × 0.998). Neighbours are an element's atoms up to 1.25 times as far as its nearest. A segregation energy is a form's energy less that of the guest's lowest form in the perfect crystal, so a negative one means that the interface binds it. Whether the guest would dissolve or precipitate isn't tested.", "known_errors": "In our tests on 6 cases at interfaces, twice the area moved the lowest segregation energy by 0.04 eV on average (8% of the mean size, and at most 0.11 eV), and the change in the work of separation by 0.07 eV on average (8% of the mean size, and at most 0.18 eV). Harder searches on other potentials found a form over 0.05 eV lower, in the bulk or at the interface, in none of 20 random cases, and on the faces in 4 of 20. None of those tests had a compound wire or SiO2. ", "lab_check": "Too few measurements could be compared to pass or fail our segregation energies at interfaces. Against the only one, a loosely measured enthalpy at Al's interface with Al₂O₃, r²SCAN bound the guest too weakly, by 57% of the measured size.", "clean_interface": {"method": "r²SCAN+rVV10", "surface_cells_of_wire_and_partner": [12, 13], "angle_between_their_shortest_lattice_vectors_deg": 16.1, "wire_strain_percent": 0, "partner_principal_strains_percent": [-1.5, -1.5], "wire_thickness_A": 15.5, "partner_thickness_A": 6.6, "wire_atoms_in_a_full_layer": 12, "wire_atoms_added_at_the_interface": 0, "wires_outer_layers": [{"atoms": 12, "spacing_from_the_partners_first_layer_A": 3.26}], "pairs_across_the_interface": {"Cu-C": {"shortest_A": 3.28}}, "work_of_separation_J_m2": 0.49, "work_of_parting_one_layer_within_the_wire_J_m2": 3.25, "found_by": "learned potentials' searches over translations and the number of the wire's atoms, with the lowest forms relaxed in r²SCAN+rVV10. The orientation and termination were chosen, and the interface was kept sharp."}, "in_the_perfect_crystal": [{"form": "in place of Cu", "r²SCAN+rVV10": {"site_without_the_guest": {"neighbours": "12 Cu at a mean 2.52 Å", "Voronoi_volume_A3": 11.3}, "guest_to_neighbours_A": {"Cu": [2.52, 2.52, 2.52, 2.52, 2.52, 2.52, 2.52, 2.52, 2.52, 2.52, 2.52, 2.52]}, "guest_Voronoi_volume_A3": 11.3, "largest_move_of_the_host_A": 0.0, "guest_Bader_charge_e": 0.19, "guest_Hirshfeld_moment_muB": 1.82}, "rev-vdW-DF2": {"guest_Hirshfeld_moment_muB": 1.18}, "RPBE+D4": {"guest_Hirshfeld_moment_muB": 1.17}}], "at_the_interface": [{"form": "in place of Cu, 3.7 Å from the plane", "such_places_per_nm2": 4.56, "r²SCAN+rVV10": {"site_without_the_guest": {"neighbours": "12 Cu at a mean 2.51 Å", "Voronoi_volume_A3": 11.2}, "guest_to_neighbours_A": {"Cu": [2.49, 2.49, 2.49, 2.52, 2.52, 2.52, 2.52, 2.52, 2.52, 2.52, 2.53, 2.53]}, "guest_Voronoi_volume_A3": 11.3, "largest_move_of_the_host_A": 0.03, "guest_Bader_charge_e": 0.21, "guest_Hirshfeld_moment_muB": 1.83, "segregation_energy_eV": 0.01}, "rev-vdW-DF2": {"guest_Hirshfeld_moment_muB": 1.26}, "RPBE+D4": {"guest_Hirshfeld_moment_muB": 1.27}}, {"form": "in place of Cu, 3.7 Å from the plane", "such_places_per_nm2": 4.56, "r²SCAN+rVV10": {"site_without_the_guest": {"neighbours": "12 Cu at a mean 2.51 Å", "Voronoi_volume_A3": 11.2}, "guest_to_neighbours_A": {"Cu": [2.49, 2.49, 2.5, 2.52, 2.52, 2.52, 2.52, 2.52, 2.52, 2.52, 2.53, 2.53]}, "guest_Voronoi_volume_A3": 11.2, "largest_move_of_the_host_A": 0.04, "guest_Bader_charge_e": 0.21, "guest_Hirshfeld_moment_muB": 1.83, "segregation_energy_eV": 0.01}}, {"form": "in place of Cu, 3.7 Å from the plane (the tightest site)", "such_places_per_nm2": 4.56, "r²SCAN+rVV10": {"site_without_the_guest": {"neighbours": "12 Cu at a mean 2.51 Å", "Voronoi_volume_A3": 11.2}, "guest_to_neighbours_A": {"Cu": [2.49, 2.49, 2.5, 2.52, 2.52, 2.52, 2.52, 2.52, 2.52, 2.52, 2.53, 2.53]}, "guest_Voronoi_volume_A3": 11.2, "largest_move_of_the_host_A": 0.03, "guest_Bader_charge_e": 0.21, "guest_Hirshfeld_moment_muB": 1.83, "segregation_energy_eV": 0.01}}, {"form": "in place of Cu, 3.7 Å from the plane", "such_places_per_nm2": 4.56, "r²SCAN+rVV10": {"site_without_the_guest": {"neighbours": "12 Cu at a mean 2.51 Å", "Voronoi_volume_A3": 11.2}, "guest_to_neighbours_A": {"Cu": [2.49, 2.49, 2.49, 2.52, 2.52, 2.52, 2.52, 2.52, 2.52, 2.52, 2.53, 2.53]}, "guest_Voronoi_volume_A3": 11.2, "largest_move_of_the_host_A": 0.06, "guest_Bader_charge_e": 0.21, "guest_Hirshfeld_moment_muB": 1.83, "segregation_energy_eV": 0.01}}, {"form": "in place of Cu, 1.6 Å from the plane (the roomiest site)", "such_places_per_nm2": 4.56, "r²SCAN+rVV10": {"site_without_the_guest": {"neighbours": "9 Cu at a mean 2.51 Å and 8 C at a mean 3.72 Å", "Voronoi_volume_A3": 14.2}, "guest_to_neighbours_A": {"Cu": [2.48, 2.48, 2.49, 2.51, 2.51, 2.52, 2.52, 2.53, 2.54], "C": [3.31, 3.45, 3.6, 3.73, 3.85, 3.98, 3.99, 4.1]}, "guest_Voronoi_volume_A3": 14.2, "largest_move_of_the_host_A": 0.02, "guest_Bader_charge_e": 0.17, "guest_Hirshfeld_moment_muB": 1.85, "segregation_energy_eV": 0.18}}, {"form": "in place of Cu, 1.6 Å from the plane", "such_places_per_nm2": 4.56, "r²SCAN+rVV10": {"site_without_the_guest": {"neighbours": "9 Cu at a mean 2.51 Å and 8 C at a mean 3.70 Å", "Voronoi_volume_A3": 14.2}, "guest_to_neighbours_A": {"Cu": [2.47, 2.47, 2.5, 2.51, 2.51, 2.52, 2.52, 2.54, 2.54]}, "guest_Voronoi_volume_A3": 14.2, "largest_move_of_the_host_A": 0.03, "guest_Bader_charge_e": 0.17, "guest_Hirshfeld_moment_muB": 1.85, "segregation_energy_eV": 0.18}}], "lowest_form": {"segregation_energy_eV": {"r²SCAN+rVV10": 0.01, "rev-vdW-DF2": 0.05, "RPBE+D4": 0.03}, "agreement": "In r²SCAN+rVV10, rev-vdW-DF2 and RPBE+D4 the value is within 0.05 eV of zero."}, "cohesion": {"method": "The cell is parted between its two materials by 13 Å of vacuum, with a dipole correction, and relaxed. The change in the work of separation is the guest's energy on the faces less that in its lowest form at the interface (Rice and Wang's measure), so a positive one strengthens it and a negative one embrittles it. This is ideal brittle parting, with no plasticity, and it matters only as far as the guest gathers there. r²SCAN+rVV10 relaxed 3 of the potential's forms on the faces. The two materials stay joined at the cell's second interface.", "lab_check": "This sort missed its lab check, of the sign of a guest's effect on adhesion. With the guest in the lowest form that counted on either face, r²SCAN (in some cases r²SCAN+rVV10) had the right sign in 12 of 13 cases where it lowers a measured adhesion, and in 6 of 11 where it raises one (3 of 11 before we found values on oxides' faces unsound, and stopped counting them). With the guest kept on the wire's face those were 9 of 13 and 9 of 11. Most of the measurements are loose, and a bare face can be far more reactive than a real one.", "doubts": ["Some of these results are doubtful; see the notes after them."], "with_the_guest_on_the_face_of_the_wire": {"form": "in place of Cu, 2.0 Å beneath the outermost plane of the face of Cu", "r²SCAN+rVV10": {"site_without_the_guest": {"neighbours": "12 Cu at a mean 2.51 Å", "Voronoi_volume_A3": 11.2}, "guest_to_neighbours_A": {"Cu": [2.5, 2.5, 2.5, 2.52, 2.52, 2.52, 2.52, 2.52, 2.52, 2.52, 2.53, 2.53]}, "guest_Voronoi_volume_A3": 11.3, "largest_move_of_the_host_A": 0.13, "guest_Bader_charge_e": 0.21, "guest_Hirshfeld_moment_muB": 1.83, "change_in_work_function_eV": -0.01, "segregation_energy_eV": 0.01}, "rev-vdW-DF2": {"guest_Hirshfeld_moment_muB": 1.28}, "RPBE+D4": {"guest_Hirshfeld_moment_muB": 1.29}, "change_in_work_of_separation_eV_per_guest": {"r²SCAN+rVV10": 0.0, "rev-vdW-DF2": 0.01, "RPBE+D4": 0.01}, "at_this_coverage": {"r²SCAN+rVV10": {"J_m2": 0.0, "percent_of_the_clean_work": 0.0}}, "agreement": "In r²SCAN+rVV10, rev-vdW-DF2 and RPBE+D4 the value is within 0.05 eV of zero."}, "with_the_guest_on_the_face_of_the_other_material": {"form": "added, 1.8 Å beyond the outermost plane of the face of C", "r²SCAN+rVV10": {"guest_to_neighbours_A": {"C": [2.26, 2.26, 2.26, 2.27, 2.27, 2.27]}, "largest_move_of_the_host_A": 0.17, "guest_Bader_charge_e": 0.35, "guest_Hirshfeld_moment_muB": 2.64, "change_in_work_function_eV": 0.22, "segregation_energy_eV": 3.61}, "rev-vdW-DF2": {"guest_Hirshfeld_moment_muB": 2.06}, "RPBE+D4": {"guest_Hirshfeld_moment_muB": 2.21}, "change_in_work_of_separation_eV_per_guest": {"r²SCAN+rVV10": 3.6, "rev-vdW-DF2": 3.61, "RPBE+D4": 4.03}, "at_this_coverage": {"r²SCAN+rVV10": {"J_m2": 0.88, "percent_of_the_clean_work": 178.7}}, "agreement": "The methods agree on the sign. In r²SCAN+rVV10, rev-vdW-DF2 and RPBE+D4 it raises the work of this parting, which isn't the easiest. They span 0.43 eV, or 11% of the largest."}, "notes_on_the_results": {"doubts": ["In RPBE+D4, on the faces, the program questioned a state or an energy (dispersion_reference_change)."]}}, "structure": {"about": "The lowest form at the interface, relaxed in r²SCAN+rVV10, in Å, from the guest outwards. The interface is normal to z.", "cell": [[7.552, 4.36, 0.0], [-7.552, 4.36, 0.0], [0.0, 0.0, 22.1]], "atoms": "Co 0.00 0.00 0.00; Cu 1.26 -0.73 2.02; Cu -1.27 -0.73 2.02; Cu 0.00 1.46 2.02; Cu -1.26 2.18 -0.02; Cu 1.26 -2.18 -0.02; Cu 2.52 0.00 -0.02; Cu 1.26 2.18 -0.02; Cu -1.26 -2.18 -0.02; Cu -2.52 0.00 -0.02; Cu 1.25 0.72 -2.07; Cu -1.26 0.72 -2.07; Cu -0.01 -1.46 -2.07; Cu 0.00 -2.91 2.01; Cu -2.52 1.45 2.01; Cu 2.52 1.45 2.01; Cu -0.01 2.90 -2.07; Cu 2.51 -1.46 -2.06; Cu -2.52 -1.46 -2.07; Cu 3.78 -0.73 2.01; Cu -3.78 -0.73 2.02; Cu 0.00 4.36 -0.02; Cu 3.77 -2.18 -0.02; Cu -3.78 -2.18 -0.02; Cu 2.51 2.90 -2.07; Cu 3.77 0.72 -2.07; Cu -2.52 2.90 -2.07; Cu 0.00 1.45 -4.12; Cu 1.25 -0.73 -4.12; Cu -3.78 0.72 -2.07; Cu -1.26 -0.73 -4.12; Cu 5.03 0.00 -0.02; Cu -5.04 0.00 -0.02; Cu 2.51 1.45 -4.12; Cu -2.52 1.45 -4.12; Cu 0.00 -2.91 -4.12; C -0.09 0.41 5.27; C 0.88 -0.60 5.27; C -1.44 0.07 5.27; C 0.30 1.75 5.27; Cu 5.03 1.45 2.01; Cu -5.03 1.45 2.02; Cu 1.25 3.63 -4.12; Cu 3.77 -0.73 -4.12; Cu 2.51 -2.91 -4.12; Cu -1.26 3.63 -4.12; Cu -3.78 -0.73 -4.12; C 0.49 -1.94 5.28; C -1.83 -1.27 5.28; C 2.24 -0.26 5.27; C -0.86 -2.28 5.29; C -2.41 1.08 5.27; C 1.66 2.08 5.27; C 2.62 1.08 5.27; C -0.67 2.76 5.28; C -2.02 2.42 5.28; Cu 0.00 0.00 -6.17; C 1.46 -2.95 5.28; C 3.20 -1.27 5.28; C -3.19 -1.60 5.28; C -3.77 0.74 5.28; C 2.82 -2.61 5.28; C -1.25 -3.62 5.29; Cu -6.29 -0.72 2.01; Cu 6.29 -0.72 2.01; Cu 6.29 0.72 -2.07; Cu 5.03 1.45 -4.12; Cu 1.25 2.18 -6.17; Cu 2.51 0.00 -6.17; Cu -1.26 2.18 -6.17; Cu 1.25 -2.18 -6.17; Cu -2.52 0.00 -6.17; Cu -6.30 0.72 -2.07; Cu -1.26 -2.18 -6.18; C -0.28 4.10 5.29; C -4.15 -0.60 5.28; C 3.98 1.41 5.28; C 4.56 -0.93 5.28; C 4.95 0.41 5.29; Cu 3.77 2.18 -6.17; Cu 0.00 4.36 -6.18; Cu -3.78 2.18 -6.18; C -5.51 -0.93 5.28; Cu 5.03 0.00 -6.18; Cu -5.04 0.00 -6.17; Cu 1.25 0.72 -8.22; Cu -1.27 0.72 -8.22; Cu -0.01 -1.46 -8.22; C -6.48 0.07 5.28; C -0.11 0.39 8.57; C -0.49 -0.96 8.58; C 1.25 0.72 8.57; Cu -0.01 2.90 -8.22; Cu 2.51 -1.46 -8.22; Cu -2.53 -1.46 -8.22; C -1.07 1.39 8.58; C 0.47 -1.96 8.58; C 2.22 -0.29 8.57; C -1.85 -1.29 8.58; C 1.83 -1.63 8.58; C 1.64 2.06 8.57; C -2.43 1.06 8.58; C -0.69 2.73 8.58; C -2.82 -0.29 8.59; Cu 2.51 2.90 -8.22; Cu 3.77 0.72 -8.22; Cu -2.53 2.90 -8.22; Cu -3.79 0.72 -8.22; C 0.67 3.07 8.58; C 0.09 -3.30 8.59; C -2.24 -2.63 8.59; C 3.57 0.05 8.58; C 2.99 2.40 8.58; C 2.80 -2.63 8.58; C -3.40 2.06 8.59; C 3.96 1.39 8.58; C -4.17 -0.62 8.58; C 4.54 -0.96 8.58; C -5.14 0.39 8.59; Cu -0.01 1.45 -10.25; Cu 1.25 -0.73 -10.25; Cu -1.27 -0.74 -10.25; Cu 6.28 0.72 -8.22; Cu -6.30 0.72 -8.22; C 5.90 -0.62 8.59; Cu 2.51 1.45 -10.25; Cu -2.53 1.45 -10.26; Cu -0.01 -2.91 -10.26; C 6.28 0.72 8.59; C -6.50 0.05 8.58; Cu 1.25 3.63 -10.25; Cu 3.77 -0.73 -10.25; Cu -1.27 3.63 -10.26; Cu -3.79 -0.73 -10.26; Cu 5.03 1.45 -10.26; Cu -5.04 1.45 -10.26"}, "run_times": ["r²SCAN+rVV10 stresses of the perfect crystal, for its lattice, in the DFT code (1 atoms): 5 s on 16 vCPUs (AMD EPYC).", "relaxations with the learned potential PET-OMAT, which propose the guest's sites, 3 runs (108 to 136 atoms): 51 to 111 s each on 16 vCPUs (AMD EPYC).", "r²SCAN+rVV10 relaxation, 8 runs (108 to 136 atoms): 99 to 1,438 s each on 8 vCPUs (AMD EPYC, Intel Xeon).", "r²SCAN+rVV10 single point, with a search for lower electronic states, in the DFT code, 9 runs (108 to 136 atoms): 587 to 2,554 s each on 16 vCPUs (AMD EPYC, Intel Xeon).", "rev-vdW-DF2 stresses of the perfect crystal, for its lattice, in the DFT code (1 atoms): 6 s on 16 vCPUs (AMD EPYC).", "rev-vdW-DF2 single point, with a search for lower electronic states, in the DFT code, 2 runs (108 to 136 atoms): 19 to 23 s each on one H200.", "rev-vdW-DF2 single point, with a search for lower electronic states, in the DFT code (108 atoms): 580 s on 8 vCPUs (AMD EPYC).", "RPBE+D4 stresses of the perfect crystal, for its lattice, in the DFT code (1 atoms): 6 s on 16 vCPUs (AMD EPYC).", "RPBE+D4 single point, with a search for lower electronic states, in the DFT code, 2 runs (108 to 136 atoms): 18 to 24 s each on one H200.", "RPBE+D4 single point, with a search for lower electronic states, in the DFT code (108 atoms): 344 s on 8 vCPUs (AMD EPYC).", "r²SCAN+rVV10 relaxation, 9 runs (136 atoms): 401 to 2,447 s each on 16 vCPUs (AMD EPYC, Intel Xeon).", "rev-vdW-DF2 single point, with a search for lower electronic states, in the DFT code, 4 runs (136 to 137 atoms): 460 to 1,226 s each on 16 vCPUs (Intel Xeon).", "RPBE+D4 single point, with a search for lower electronic states, in the DFT code, 4 runs (136 to 137 atoms): 477 to 911 s each on 16 vCPUs (AMD EPYC, Intel Xeon).", "r²SCAN+rVV10 relaxation (137 atoms): 42 s on one H200.", "r²SCAN+rVV10 single point, with a search for lower electronic states, in the DFT code (136 atoms): 47 s on one H200.", "r²SCAN+rVV10 single point, with a search for lower electronic states, in the DFT code (136 atoms): 2,083 s on 32 vCPUs (Intel Xeon).", "r²SCAN+rVV10 single point, with a search for lower electronic states, in the DFT code (137 atoms): 89 s on one H100."]}